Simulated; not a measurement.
{"formula": "TaB2", "space_group": "P6/mmm", "property": "a structure, formation energy and energy above competing phases from up to four learned potentials", "method": {"name": "a look by learned potentials, starting from the crystal as relaxed in r²SCAN", "program": "UPET 0.3.1; MACE 0.3.16; ASE 3.30", "run_in": "the learned potential PET-MAD", "as_run": ["Learned potentials relaxed the crystal again, with its symmetry kept, so the structure and all values here come from their relaxations and not from DFT's. They give no moments and no gap. This is PET-MAD's structure."], "in_general": "Up to four learned potentials, and not DFT, relax the crystal, its elements and its likeliest competing phases: PET-MAD 1.6 and PET-OMATPES, which learned r²SCAN, and PET-OMat and MACE-MPA-0, which learned PBE. The first that suits it gives the values. None has dispersion or tells magnetic orders apart. For nine in ten dense, nonmagnetic crystals, volume was within 1% of r²SCAN's, and energy above competing phases within 25 meV per atom. ASE relaxes each structure, and our own scripts compare their energies. A gas is taken as a solid, with a fixed correction to r²SCAN's gas in the potentials that learned that functional."}, "notes": ["potential | learned from | space group | volume (Å³ per atom) | formation energy (eV per atom) | height above the lowest mixture (meV per atom)", "Fixed settings of the potentials' relaxations of a crystal and its competing phases, unless a run says otherwise: BFGS moves the atoms and the cell together, in steps of up to 0.15 Å, until the forces are under 0.003 eV/Å or ten energies in a row lie within 0.04 meV per atom. It stops after 300 steps, or fewer in a cell of over 20 atoms, and has then settled only if its energy moved by under 2 meV per atom in the last fifth of those steps."], "caution": "Some of these results are doubtful; see the notes after them.", "values": {"volume_in_a_learned_potential_at_its_own_relaxed_structure_in_Å³_per_atom": 9.12, "formation_energy_in_a_learned_potential_at_its_own_relaxed_structures_in_eV_per_atom": -0.702, "energy_above_competing_phases_in_a_learned_potential_at_its_own_relaxed_structures_in_meV_per_atom": 11}, "structure": {"cell": {"a": 3.09, "c": 3.306}, "sites": [["Ta", "1a", 0, 0, 0], ["B", "2d", "1/3", "2/3", 0.5]], "relaxed_in": "r²SCAN", "starting_structure": "a measured one from the Crystallography Open Database"}, "notes_on_the_results": {"notes": ["Learned potentials relaxed the crystal again, with its symmetry kept, so the structure and all values here come from their relaxations and not from DFT's. They give no moments and no gap. This is PET-MAD's structure.", "Relaxed TaB₂: space group P6/mmm, 3 atoms in the primitive cell, 9.12 Å³ per atom, 12.29 g/cm³", "{\"group\": \"P6/mmm\", \"cell\": {\"a\": 3.086, \"c\": 3.318}, \"sites\": [[\"Ta\", \"1a\", 0, 0, 0], [\"B\", \"2d\", \"1/3\", \"2/3\", 0.5]]}", "Neighbours: Ta has 12 B at 2.43 Å and 8 Ta (6 at 3.09 and 2 at 3.32 Å). B has 3 B at 1.78 Å and 6 Ta at 2.43 Å.", "PET-MAD | r²SCAN | P6/mmm | 9.12 | −0.702 | 11", "PET-OMATPES | r²SCAN | P6/mmm | 9.15 | −0.677 | 49", "PET-OMat | PBE | P6/mmm | 9.22 | −0.643 | 14", "MACE-MPA-0 | PBE | P6/mmm | 9.22 | −0.673 | −28", "Each potential's energies are on its own scale. It relaxed the elements too, and the listed phases that were likeliest to compete: 6 compounds of other formulas. In PET-MAD the energy above these competing phases is 11 meV per atom, which is the height above the mixture.", "In PET-MAD, PET-OMATPES and PET-OMat, the lowest mixture is 71% Ta₅B₁₂ (from our own calculations, space group R-3m) and 29% Ta₃B₄ (from the Materials Project, space group Immm), by atoms. In MACE-MPA-0, it is 63% Ta₅B₁₂ (from our own calculations, space group R-3m) and 37% Ta₂B₃ (structure by analogy, space group Cmcm), by atoms.", "The two that learned PBE differ by over 40 meV per atom in a height, although their atoms are arranged alike, so at least one of them is far off here.", "Relaxing the crystal took 4 steps in PET-MAD, 2 steps in PET-OMATPES (from PET-MAD's result), 4 steps in PET-OMat and 2 steps in MACE-MPA-0."]}, "run_times": {"this_calculation": ["The learned potentials MACE-MPA-0, PET-MAD, PET-OMat and PET-OMATPES, relaxation in each, 11 runs: from 11 s (1 atom) to 30 s (19 atoms) on 4 vCPUs (AMD EPYC), summing to 4.3 min."]}}